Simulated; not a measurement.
{"material": "amorphous Si₀.₉Hf₀.₁O₂ on InGaP₂", "family": "amorphous insulators on silicon, germanium and other cubic channels", "design": {"channel": "InGaP2", "host": "Si", "guest": "Hf", "share": 0.1, "nitrogen": 0}, "what": "one periodic stack of amorphous Si₀.₉Hf₀.₁O₂ and InGaP₂(001), with two interfaces", "formula": "Ga24Hf5In24O108P40Si43", "method": "A stack is periodic, with two abrupt interfaces on InGaP₂(001), and has no native oxide, interlayer, hydrogen or fixed charge. Both of the channel's faces end in Ga and In. The insulator has just enough extra anions to take the electrons of the faces' cut bonds. The channel is an unstrained, ordered cell of eight atoms, and not a random alloy. The insulator was melted and quenched between the faces by the learned potential PET-MAD, with every mass set to 25 u, under restraints that keep the channel whole, its back bonds free of anions, the anions apart and the film unpolarised. Then r²SCAN relaxed it for up to about eight steps at one k-point, with the channel's inner planes held, and lined up the two sides by the potentials at their atoms. The insulator's edges are medians over 6 cells of the glass alone, which PET-MAD quenched and r²SCAN relaxed. They are from PBE0 with 1/ε∞ of exact exchange, in one snapshot of PET-MAD's zero-point and 300 K vibrations. The channel's edges are HSE06's at r²SCAN's lattice, with the valence edge raised as spin–orbit coupling raises r²SCAN's. The code is our DFT code, but for the channel's lattice and spin–orbit shift and the glass's ε∞, which are VASP's.", "check_against_measurements": {"summary": "This method failed its check, against internal photoemission from one group on 12 channels and photoemission from seven groups on silicon. Between channels, a change in the insulator's conduction edge over the channel's valence edge was 0.68 eV off (root mean square), where 0.5 was allowed and predicting no change gives 0.70. A change of insulator was 0.69 eV off for electrons, against 0.64, and 0.87 for holes, against 0.92. Without silica, both were about twice as far off as predicting no change. Against internal photoemission, the conduction edges of insulators other than silica lay 0.5 eV too low on silicon, on average, and 0.5 eV too high on germanium. Barriers for holes were 0.7 eV too high on average, and Al₂O₃'s and HfO₂'s on silicon 0.9 to 2.3 eV too high. Nine of the alloy channels weren't compared, SiGe among them. The channel's gap, which the barrier for electrons subtracts, is unchecked, as are the density, the permittivity and the bonds.", "properties": {}}, "caveats": ["The potential feels no long-range field, and it sets where the ions near the interface end up, and so the interface's dipole. Melting eight pairs again in r²SCAN moved their mean barriers by up to 0.7 eV, and the standard errors leave that out.", "A stack has a gap if r²SCAN gives it over 0.3 eV at its one k-point. The others are averaged in, and the mean is unsound if they are the majority.", "By our own rule, a cell is partly crystallised if its cations' strongest Bragg peak is over half a perfect crystal's. Glassy ones have 0.15 to 0.4 of it, and some lie between.", "The hybrid's gaps of these glasses can miss those of real films by about 2 eV either way. Silica's is 9.9 eV against a measured 8.9 (Afanas'ev and Stesmans, 2000)."], "this_stack": {"electron_barrier_ev": 3.189, "hole_barrier_ev": 4.201, "r2scan_gap_at_one_k_point_ev": 2.048}, "mean_of_all_stacks": {"electron_barrier_ev": 3.768, "hole_barrier_ev": 3.623, "percent_with_a_gap": 100.0}, "partly_crystallised": false, "strongest_bragg_peak_of_the_cations": 0.14, "mean_atom_of_the_channel_faces": {"bonds_to_insulator_anions": 2.188, "bonds_to_insulator_cations": 0.062, "bonds_along_the_face": 0.0, "share_with_under_four_bonds": 0.0}, "largest_force_left_ev_angstrom": 0.104, "quench_ps": 13.8, "structure_from_learned_potential": {"lattice_angstrom": [[11.355, 0.0, 0.0], [0.0, 11.355, 0.0], [0.0, 0.0, 33.672]], "sites_fractional": [["Ga", 0.0154, 0.0277, 0.4101], ["In", 0.2716, 0.2834, 0.4247], ["Ga", 0.0177, 0.5158, 0.4189], ["In", 0.2699, 0.79, 0.4317], ["Ga", 0.4933, 0.9914, 0.4162], ["In", 0.7254, 0.2319, 0.4209], ["Ga", 0.4921, 0.4961, 0.4183], ["In", 0.7427, 0.7261, 0.4235], ["P", 0.1193, 0.3783, 0.3796], ["P", 0.3858, 0.1343, 0.3806], ["P", 0.1182, 0.8732, 0.3812], ["P", 0.383, 0.6405, 0.3832], ["P", 0.6113, 0.3714, 0.3784], ["P", 0.8766, 0.1354, 0.3756], ["P", 0.6191, 0.8638, 0.38], ["P", 0.8845, 0.6196, 0.3783], ["Ga", 0.003, 0.2564, 0.3367], ["In", 0.2522, 0.003, 0.3386], ["Ga", 0.0002, 0.7497, 0.338], ["In", 0.2549, 0.5083, 0.339], ["Ga", 0.498, 0.2488, 0.3364], ["In", 0.7476, 0.9951, 0.3369], ["Ga", 0.4988, 0.748, 0.3376], ["In", 0.7492, 0.4953, 0.3369], ["P", 0.1144, 0.125, 0.2951], ["P", 0.3856, 0.375, 0.2951], ["P", 0.1144, 0.625, 0.2951], ["P", 0.3856, 0.875, 0.2951], ["P", 0.6144, 0.125, 0.2951], ["P", 0.8856, 0.375, 0.2951], ["P", 0.6144, 0.625, 0.2951], ["P", 0.8856, 0.875, 0.2951], ["Ga", 0.0, 0.0, 0.2529], ["In", 0.25, 0.25, 0.2529], ["Ga", 0.0, 0.5, 0.2529], ["In", 0.25, 0.75, 0.2529], ["Ga", 0.5, 0.0, 0.2529], ["In", 0.75, 0.25, 0.2529], ["Ga", 0.5, 0.5, 0.2529], ["In", 0.75, 0.75, 0.2529], ["P", 0.1144, 0.375, 0.2108], ["P", 0.3856, 0.125, 0.2108], ["P", 0.1144, 0.875, 0.2108], ["P", 0.3856, 0.625, 0.2108], ["P", 0.6144, 0.375, 0.2108], ["P", 0.8856, 0.125, 0.2108], ["P", 0.6144, 0.875, 0.2108], ["P", 0.8856, 0.625, 0.2108], ["Ga", 0.0, 0.25, 0.1686], ["In", 0.25, 0.0, 0.1686], ["Ga", 0.0, 0.75, 0.1686], ["In", 0.25, 0.5, 0.1686], ["Ga", 0.5, 0.25, 0.1686], ["In", 0.75, 0.0, 0.1686], ["Ga", 0.5, 0.75, 0.1686], ["In", 0.75, 0.5, 0.1686], ["P", 0.1144, 0.125, 0.1265], ["P", 0.3856, 0.375, 0.1265], ["P", 0.1144, 0.625, 0.1265], ["P", 0.3856, 0.875, 0.1265], ["P", 0.6144, 0.125, 0.1265], ["P", 0.8856, 0.375, 0.1265], ["P", 0.6144, 0.625, 0.1265], ["P", 0.8856, 0.875, 0.1265], ["Ga", 0.9931, 0.0053, 0.0873], ["In", 0.259, 0.2484, 0.0838], ["Ga", 0.0067, 0.4876, 0.086], ["In", 0.2558, 0.7448, 0.086], ["Ga", 0.505, 0.9914, 0.0831], ["In", 0.7565, 0.2464, 0.083], ["Ga", 0.4998, 0.4982, 0.0854], ["In", 0.7547, 0.745, 0.0831], ["P", 0.1211, 0.3668, 0.0403], ["P", 0.4053, 0.1324, 0.0405], ["P", 0.1165, 0.8861, 0.0507], ["P", 0.362, 0.5956, 0.0462], ["P", 0.6275, 0.3841, 0.0441], ["P", 0.878, 0.1059, 0.0397], ["P", 0.6075, 0.8549, 0.0379], ["P", 0.8914, 0.6046, 0.0457], ["Ga", 0.0059, 0.229, 0.0038], ["In", 0.248, 0.0172, 0.0104], ["Ga", 0.0125, 0.7433, 0.0156], ["In", 0.1937, 0.5156, 0.9888], ["Ga", 0.5385, 0.2566, 0.9981], ["In", 0.7144, 0.0059, 0.9951], ["Ga", 0.4768, 0.707, 0.0048], ["In", 0.7325, 0.5191, 0.9954], ["Si", 0.6176, 0.3798, 0.7097], ["O", 0.5805, 0.0181, 0.5866], ["O", 0.9541, 0.2051, 0.5161], ["O", 0.1814, 0.3794, 0.5653], ["O", 0.8732, 0.9786, 0.8705], ["Hf", 0.7879, 0.6615, 0.8594], ["O", 0.811, 0.5095, 0.9415], ["O", 0.7874, 0.3008, 0.4718], ["Hf", 0.0946, 0.6406, 0.8884], ["Si", 0.9902, 0.2313, 0.7238], ["O", 0.957, 0.0055, 0.4628], ["Si", 0.0986, 0.0162, 0.9396], ["O", 0.5152, 0.3773, 0.6758], ["Si", 0.9228, 0.2354, 0.8101], ["Si", 0.3872, 0.4324, 0.6666], ["O", 0.0876, 0.4283, 0.6376], ["O", 0.1212, 0.1401, 0.4308], ["O", 0.2219, 0.5151, 0.504], ["Hf", 0.6442, 0.1622, 0.8462], ["O", 0.2982, 0.4191, 0.7042], ["O", 0.5824, 0.6313, 0.5253], ["O", 0.7057, 0.8083, 0.8765], ["O", 0.3527, 0.8706, 0.7124], ["O", 0.743, 0.1135, 0.5138], ["O", 0.3711, 0.0789, 0.5613], ["Si", 0.564, 0.9821, 0.6323], ["Si", 0.2622, 0.2983, 0.7267], ["O", 0.7513, 0.6852, 0.6676], ["O", 0.308, 0.7692, 0.642], ["Si", 0.9448, 0.883, 0.6273], ["O", 0.1364, 0.4771, 0.872], ["O", 0.3848, 0.3751, 0.5318], ["O", 0.1558, 0.7116, 0.9869], ["O", 0.8287, 0.7361, 0.8098], ["O", 0.217, 0.9738, 0.659], ["O", 0.2159, 0.9351, 0.9531], ["O", 0.6089, 0.0241, 0.8082], ["O", 0.2221, 0.891, 0.569], ["Si", 0.8982, 0.9749, 0.7125], ["O", 0.7712, 0.0343, 0.707], ["Si", 0.2417, 0.0255, 0.5563], ["O", 0.1226, 0.2776, 0.7346], ["O", 0.5587, 0.0898, 0.7323], ["O", 0.5506, 0.3873, 0.7522], ["O", 0.9879, 0.3557, 0.8229], ["O", 0.9094, 0.2461, 0.7626], ["O", 0.9263, 0.5365, 0.6825], ["Si", 0.8037, 0.592, 0.6986], ["Si", 0.4628, 0.4938, 0.9476], ["Si", 0.6521, 0.5425, 0.4955], ["O", 0.9425, 0.8911, 0.676], ["O", 0.9206, 0.3363, 0.9766], ["O", 0.2003, 0.7508, 0.4973], ["Si", 0.5157, 0.074, 0.7773], ["O", 0.1934, 0.0267, 0.7313], ["Si", 0.8155, 0.2343, 0.5125], ["O", 0.4715, 0.361, 0.9642], ["Si", 0.6615, 0.12, 0.7007], ["Si", 0.7126, 0.7582, 0.6292], ["O", 0.4068, 0.5705, 0.6567], ["O", 0.0026, 0.1272, 0.8262], ["Si", 0.2009, 0.4384, 0.6086], ["O", 0.1575, 0.1154, 0.5808], ["O", 0.0243, 0.6322, 0.5165], ["O", 0.5998, 0.4117, 0.5044], ["O", 0.0334, 0.7379, 0.7731], ["Si", 0.2468, 0.786, 0.9569], ["O", 0.112, 0.1243, 0.9719], ["O", 0.4973, 0.5008, 0.901], ["O", 0.7415, 0.9103, 0.4856], ["O", 0.6288, 0.1472, 0.9753], ["O", 0.6189, 0.0915, 0.6563], ["Si", 0.0058, 0.4295, 0.8626], ["O", 0.3907, 0.4048, 0.445], ["O", 0.6581, 0.0447, 0.8889], ["Si", 0.121, 0.7993, 0.8049], ["O", 0.3956, 0.9079, 0.4469], ["Si", 0.8987, 0.8298, 0.9427], ["O", 0.9367, 0.5585, 0.8617], ["O", 0.794, 0.218, 0.8281], ["O", 0.3755, 0.8013, 0.9759], ["O", 0.1311, 0.6209, 0.4396], ["O", 0.9419, 0.3086, 0.6871], ["O", 0.3317, 0.3095, 0.7689], ["O", 0.9771, 0.2434, 0.597], ["Si", 0.894, 0.3485, 0.5802], ["O", 0.9699, 0.017, 0.6127], ["O", 0.7775, 0.9127, 0.9382], ["O", 0.4695, 0.4296, 0.8237], ["O", 0.667, 0.5393, 0.8514], ["O", 0.792, 0.5583, 0.5053], ["O", 0.5456, 0.2293, 0.5528], ["O", 0.9929, 0.9328, 0.9526], ["Si", 0.6608, 0.0283, 0.4884], ["Si", 0.3465, 0.6484, 0.6219], ["Si", 0.1459, 0.6225, 0.4872], ["O", 0.0323, 0.7911, 0.6053], ["Si", 0.2918, 0.9386, 0.7501], ["O", 0.332, 0.5458, 0.9528], ["O", 0.6676, 0.6636, 0.5967], ["O", 0.5557, 0.5877, 0.9732], ["Si", 0.1981, 0.0892, 0.6866], ["O", 0.9498, 0.3597, 0.9003], ["O", 0.1499, 0.7044, 0.8383], ["O", 0.6256, 0.0777, 0.4438], ["O", 0.6254, 0.5804, 0.4492], ["O", 0.6915, 0.2584, 0.7056], ["Si", 0.9287, 0.5189, 0.5094], ["O", 0.3888, 0.0121, 0.7756], ["O", 0.4289, 0.9717, 0.6449], ["O", 0.1085, 0.1606, 0.6564], ["O", 0.0887, 0.0437, 0.8931], ["O", 0.5082, 0.2089, 0.8003], ["Si", 0.0035, 0.0127, 0.8541], ["O", 0.9335, 0.7468, 0.9053], ["O", 0.3166, 0.3769, 0.6287], ["O", 0.0581, 0.9081, 0.8285], ["O", 0.612, 0.8512, 0.6419], ["O", 0.6013, 0.313, 0.8712], ["O", 0.8164, 0.8402, 0.6122], ["Si", 0.5094, 0.0905, 0.5532], ["O", 0.9852, 0.089, 0.7158], ["Si", 0.8871, 0.8911, 0.4829], ["O", 0.86, 0.4151, 0.6213], ["O", 0.299, 0.1896, 0.6971], ["O", 0.8813, 0.7661, 0.9843], ["O", 0.0468, 0.5245, 0.9468], ["Si", 0.2479, 0.3866, 0.5223], ["O", 0.5517, 0.4625, 0.5775], ["Si", 0.933, 0.4336, 0.9418], ["O", 0.8343, 0.6627, 0.7384], ["Si", 0.8932, 0.7574, 0.7677], ["O", 0.1961, 0.0294, 0.5108], ["Si", 0.522, 0.3662, 0.5424], ["Hf", 0.0888, 0.7967, 0.5498], ["O", 0.8841, 0.8925, 0.7514], ["O", 0.707, 0.4893, 0.7063], ["O", 0.9519, 0.4448, 0.5498], ["Si", 0.3307, 0.8898, 0.6649], ["O", 0.2025, 0.285, 0.4912], ["O", 0.4391, 0.6685, 0.5861], ["Si", 0.5603, 0.6063, 0.5722], ["Si", 0.5611, 0.4466, 0.8621], ["Hf", 0.0892, 0.1422, 0.488], ["O", 0.9572, 0.8781, 0.525], ["O", 0.5379, 0.0216, 0.512], ["Si", 0.4613, 0.3418, 0.7862], ["O", 0.2197, 0.7371, 0.914], ["O", 0.9768, 0.4622, 0.469], ["O", 0.2342, 0.8478, 0.7811], ["O", 0.2319, 0.5794, 0.6038], ["Si", 0.7467, 0.9369, 0.8897], ["Si", 0.9567, 0.4199, 0.6573], ["O", 0.7835, 0.3006, 0.5545], ["O", 0.8906, 0.776, 0.4554], ["Si", 0.0527, 0.1325, 0.6124]]}, "structure_after_r2scan": {"lattice_angstrom": [[11.355, 0.0, 0.0], [0.0, 11.355, 0.0], [0.0, 0.0, 33.672]], "sites_fractional": [["Ga", 0.0158, 0.0258, 0.4092], ["In", 0.2733, 0.2816, 0.4234], ["Ga", 0.0155, 0.5139, 0.4173], ["In", 0.2714, 0.7892, 0.4313], ["Ga", 0.4953, 0.9899, 0.4168], ["In", 0.7209, 0.2278, 0.4204], ["Ga", 0.494, 0.4963, 0.4179], ["In", 0.7431, 0.7254, 0.4234], ["P", 0.1189, 0.3761, 0.3791], ["P", 0.3889, 0.133, 0.3805], ["P", 0.1187, 0.871, 0.3811], ["P", 0.3847, 0.6415, 0.3832], ["P", 0.6119, 0.3711, 0.3779], ["P", 0.8762, 0.1354, 0.3759], ["P", 0.6204, 0.8636, 0.3801], ["P", 0.8837, 0.6208, 0.3776], ["Ga", 0.0024, 0.2554, 0.3363], ["In", 0.2523, 0.0028, 0.3389], ["Ga", 0.0005, 0.7499, 0.3375], ["In", 0.2551, 0.5088, 0.3393], ["Ga", 0.4985, 0.2491, 0.3359], ["In", 0.7479, 0.9956, 0.3369], ["Ga", 0.4998, 0.7488, 0.3374], ["In", 0.7492, 0.4957, 0.3365], ["P", 0.1144, 0.125, 0.2951], ["P", 0.3856, 0.375, 0.2951], ["P", 0.1144, 0.625, 0.2951], ["P", 0.3856, 0.875, 0.2951], ["P", 0.6144, 0.125, 0.2951], ["P", 0.8856, 0.375, 0.2951], ["P", 0.6144, 0.625, 0.2951], ["P", 0.8856, 0.875, 0.2951], ["Ga", 0.0, 0.0, 0.2529], ["In", 0.25, 0.25, 0.2529], ["Ga", 0.0, 0.5, 0.2529], ["In", 0.25, 0.75, 0.2529], ["Ga", 0.5, 0.0, 0.2529], ["In", 0.75, 0.25, 0.2529], ["Ga", 0.5, 0.5, 0.2529], ["In", 0.75, 0.75, 0.2529], ["P", 0.1144, 0.375, 0.2108], ["P", 0.3856, 0.125, 0.2108], ["P", 0.1144, 0.875, 0.2108], ["P", 0.3856, 0.625, 0.2108], ["P", 0.6144, 0.375, 0.2108], ["P", 0.8856, 0.125, 0.2108], ["P", 0.6144, 0.875, 0.2108], ["P", 0.8856, 0.625, 0.2108], ["Ga", 0.0, 0.25, 0.1686], ["In", 0.25, 0.0, 0.1686], ["Ga", 0.0, 0.75, 0.1686], ["In", 0.25, 0.5, 0.1686], ["Ga", 0.5, 0.25, 0.1686], ["In", 0.75, 0.0, 0.1686], ["Ga", 0.5, 0.75, 0.1686], ["In", 0.75, 0.5, 0.1686], ["P", 0.1144, 0.125, 0.1265], ["P", 0.3856, 0.375, 0.1265], ["P", 0.1144, 0.625, 0.1265], ["P", 0.3856, 0.875, 0.1265], ["P", 0.6144, 0.125, 0.1265], ["P", 0.8856, 0.375, 0.1265], ["P", 0.6144, 0.625, 0.1265], ["P", 0.8856, 0.875, 0.1265], ["Ga", 0.9928, 0.006, 0.0868], ["In", 0.2564, 0.2503, 0.0831], ["Ga", 0.0035, 0.4905, 0.0853], ["In", 0.254, 0.7467, 0.0856], ["Ga", 0.5023, 0.9939, 0.0823], ["In", 0.7541, 0.249, 0.0827], ["Ga", 0.4956, 0.5017, 0.085], ["In", 0.7512, 0.7482, 0.0826], ["P", 0.1183, 0.371, 0.0392], ["P", 0.4021, 0.1361, 0.0389], ["P", 0.1155, 0.8877, 0.0491], ["P", 0.3576, 0.5969, 0.0446], ["P", 0.6223, 0.3869, 0.0436], ["P", 0.8773, 0.109, 0.039], ["P", 0.6031, 0.8566, 0.0364], ["P", 0.8867, 0.6072, 0.0443], ["Ga", 0.0051, 0.2325, 0.0026], ["In", 0.2454, 0.0192, 0.0082], ["Ga", 0.0075, 0.7476, 0.0142], ["In", 0.1837, 0.5208, 0.9862], ["Ga", 0.5353, 0.2618, 0.9962], ["In", 0.7123, 0.0107, 0.9956], ["Ga", 0.4702, 0.7103, 0.0025], ["In", 0.7244, 0.5229, 0.9948], ["Si", 0.6017, 0.3877, 0.7061], ["O", 0.5853, 0.0402, 0.5928], ["O", 0.9549, 0.2166, 0.5119], ["O", 0.1716, 0.376, 0.5617], ["O", 0.8714, 0.9922, 0.8695], ["Hf", 0.7706, 0.6852, 0.8554], ["O", 0.804, 0.5117, 0.9416], ["O", 0.7766, 0.3057, 0.4705], ["Hf", 0.0771, 0.6521, 0.8844], ["Si", 0.9768, 0.2323, 0.7212], ["O", 0.9573, 0.0066, 0.4623], ["Si", 0.0975, 0.0225, 0.9371], ["O", 0.4999, 0.3908, 0.6722], ["Si", 0.8973, 0.2475, 0.8071], ["Si", 0.3703, 0.4408, 0.6632], ["O", 0.0767, 0.4275, 0.6345], ["O", 0.1224, 0.1381, 0.4289], ["O", 0.2208, 0.5163, 0.5021], ["Hf", 0.6236, 0.1766, 0.8477], ["O", 0.2801, 0.4275, 0.7004], ["O", 0.5764, 0.6408, 0.5254], ["O", 0.6956, 0.8336, 0.8738], ["O", 0.3422, 0.8743, 0.7066], ["O", 0.7508, 0.1138, 0.5128], ["O", 0.3728, 0.0826, 0.5634], ["Si", 0.5536, 0.9797, 0.6347], ["Si", 0.2478, 0.3071, 0.7239], ["O", 0.7531, 0.6854, 0.6648], ["O", 0.2654, 0.7643, 0.6403], ["Si", 0.9391, 0.8847, 0.622], ["O", 0.1106, 0.4915, 0.8632], ["O", 0.3796, 0.3741, 0.5304], ["O", 0.1494, 0.7158, 0.9842], ["O", 0.8131, 0.7569, 0.8056], ["O", 0.2337, 0.9937, 0.6506], ["O", 0.2127, 0.938, 0.9498], ["O", 0.5578, 0.0305, 0.8195], ["O", 0.2221, 0.8944, 0.5653], ["Si", 0.8778, 0.9832, 0.7047], ["O", 0.7609, 0.0517, 0.69], ["Si", 0.2439, 0.0303, 0.5548], ["O", 0.1097, 0.2793, 0.7317], ["O", 0.5927, 0.0811, 0.7437], ["O", 0.535, 0.3994, 0.7485], ["O", 0.9397, 0.3784, 0.8187], ["O", 0.8952, 0.2528, 0.7594], ["O", 0.9206, 0.535, 0.6814], ["Si", 0.7982, 0.5922, 0.6968], ["Si", 0.4581, 0.499, 0.945], ["Si", 0.6477, 0.5506, 0.4963], ["O", 0.9336, 0.8984, 0.6704], ["O", 0.9223, 0.3361, 0.9732], ["O", 0.2004, 0.75, 0.4946], ["Si", 0.5012, 0.0813, 0.78], ["O", 0.1806, 0.0275, 0.7233], ["Si", 0.8149, 0.2391, 0.5102], ["O", 0.4794, 0.3655, 0.9596], ["Si", 0.6421, 0.1209, 0.7011], ["Si", 0.7107, 0.7656, 0.6287], ["O", 0.3855, 0.5786, 0.6527], ["O", 0.9884, 0.1567, 0.8279], ["Si", 0.1873, 0.4381, 0.6045], ["O", 0.1535, 0.1175, 0.5782], ["O", 0.0235, 0.6341, 0.5145], ["O", 0.5952, 0.4206, 0.5055], ["O", 0.0149, 0.7744, 0.767], ["Si", 0.24, 0.7883, 0.9536], ["O", 0.1113, 0.1276, 0.9704], ["O", 0.483, 0.515, 0.8978], ["O", 0.7428, 0.9094, 0.4865], ["O", 0.6261, 0.1503, 0.975], ["O", 0.5472, 0.0828, 0.6677], ["Si", 0.9773, 0.4451, 0.8582], ["O", 0.3921, 0.4033, 0.4434], ["O", 0.6636, 0.0709, 0.8915], ["Si", 0.1046, 0.825, 0.8004], ["O", 0.3968, 0.9063, 0.4469], ["Si", 0.893, 0.8391, 0.941], ["O", 0.911, 0.5743, 0.8604], ["O", 0.7675, 0.2106, 0.8207], ["O", 0.3695, 0.8007, 0.9722], ["O", 0.1298, 0.6185, 0.4374], ["O", 0.9304, 0.307, 0.6837], ["O", 0.3178, 0.3219, 0.7658], ["O", 0.9703, 0.2455, 0.5937], ["Si", 0.8881, 0.3524, 0.5781], ["O", 0.9614, 0.0184, 0.6062], ["O", 0.7736, 0.9236, 0.9373], ["O", 0.4561, 0.4447, 0.82], ["O", 0.6478, 0.5651, 0.8473], ["O", 0.7882, 0.5672, 0.5056], ["O", 0.5445, 0.2377, 0.5535], ["O", 0.991, 0.939, 0.9491], ["Si", 0.6627, 0.0277, 0.4904], ["Si", 0.3212, 0.653, 0.6179], ["Si", 0.1438, 0.622, 0.4849], ["O", 0.0339, 0.7949, 0.6031], ["Si", 0.2811, 0.9454, 0.7438], ["O", 0.3253, 0.5431, 0.9514], ["O", 0.6398, 0.6805, 0.5988], ["O", 0.55, 0.5923, 0.9707], ["Si", 0.1968, 0.0972, 0.6808], ["O", 0.935, 0.3701, 0.8966], ["O", 0.119, 0.7292, 0.8347], ["O", 0.6227, 0.075, 0.446], ["O", 0.6233, 0.5849, 0.4496], ["O", 0.665, 0.2611, 0.7016], ["Si", 0.9244, 0.524, 0.5083], ["O", 0.3767, 0.0296, 0.7658], ["O", 0.4301, 0.913, 0.6317], ["O", 0.0956, 0.1592, 0.6533], ["O", 0.0871, 0.0563, 0.8909], ["O", 0.4948, 0.2225, 0.7973], ["Si", 0.998, 0.0353, 0.8525], ["O", 0.92, 0.7579, 0.9025], ["O", 0.3042, 0.3815, 0.6251], ["O", 0.0526, 0.9425, 0.8219], ["O", 0.639, 0.8739, 0.6477], ["O", 0.5952, 0.3362, 0.8674], ["O", 0.8164, 0.8305, 0.6055], ["Si", 0.5119, 0.0984, 0.5566], ["O", 0.9675, 0.0905, 0.7148], ["Si", 0.8882, 0.8923, 0.4824], ["O", 0.8502, 0.4167, 0.6192], ["O", 0.2904, 0.2005, 0.6941], ["O", 0.8783, 0.7735, 0.9823], ["O", 0.0405, 0.5286, 0.9428], ["Si", 0.2436, 0.3866, 0.5198], ["O", 0.5365, 0.4738, 0.5773], ["Si", 0.9262, 0.4374, 0.9397], ["O", 0.827, 0.6624, 0.7369], ["Si", 0.8731, 0.7734, 0.7625], ["O", 0.2062, 0.0399, 0.5085], ["Si", 0.5157, 0.3736, 0.5426], ["Hf", 0.0913, 0.7948, 0.548], ["O", 0.842, 0.8997, 0.7418], ["O", 0.6982, 0.4912, 0.7029], ["O", 0.9469, 0.4513, 0.5489], ["Si", 0.319, 0.8829, 0.6588], ["O", 0.2002, 0.2872, 0.4879], ["O", 0.4159, 0.6773, 0.5828], ["Si", 0.5419, 0.618, 0.5717], ["Si", 0.5474, 0.4672, 0.8582], ["Hf", 0.0888, 0.1428, 0.4858], ["O", 0.9612, 0.8786, 0.5239], ["O", 0.5453, 0.0226, 0.5171], ["Si", 0.4478, 0.3543, 0.7831], ["O", 0.2076, 0.7378, 0.9111], ["O", 0.9697, 0.4662, 0.4678], ["O", 0.2249, 0.8596, 0.7768], ["O", 0.2128, 0.5796, 0.5976], ["Si", 0.7445, 0.9571, 0.8896], ["Si", 0.947, 0.42, 0.655], ["O", 0.7796, 0.3052, 0.5518], ["O", 0.8921, 0.7787, 0.4543], ["Si", 0.0448, 0.1334, 0.6083]]}, "definitions": "The barrier for holes is the channel's valence edge less the insulator's, and that for electrons is the insulator's conduction edge less the channel's. By our own rule, the glass's valence edge passes over one filled level for every 20 anions, which in oxides usually puts it 0.2 to 0.7 eV under the highest, and with nitrogen can put it further. Its conduction edge passes over up to as many empty levels that are spread over fewer than ten atoms.", "run_times": ["r²SCAN and HSE06 on the channel's crystal in our DFT code (8 atoms): 85 s on 16 vCPUs (Intel Xeon).", "melt, quench and vibrations of the glass with PET-MAD, 6 runs (114 atoms): 2,569 to 2,647 s each on 4 vCPUs (AMD EPYC).", "r²SCAN relaxation of the glass in our DFT code, 6 runs (114 atoms): 123 to 323 s each on 16 vCPUs (AMD EPYC, Intel Xeon).", "levels of the glass in our DFT code, once with HSE06 and twice with dielectric-dependent PBE0, 6 runs (114 atoms): 223 to 369 s each on 16 vCPUs (AMD EPYC, Intel Xeon).", "melt and quench of the insulator on the channel with PET-MAD, 10 runs (244 atoms): 662 to 1,452 s each on 16 vCPUs (AMD EPYC, Intel Xeon).", "r²SCAN relaxation of the stack in our DFT code, 10 runs (244 atoms): 157 to 298 s each on 16 vCPUs (AMD EPYC)."]}